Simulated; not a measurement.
{"series": "A radical breaks one of a surface atom's bonds (the etchant: CF₃; the surface: amorphous SiO₂ with 4.1 F per nm²; the site: 1; the atom's end groups at first: F; the atom that the radical attacks: its neighbour; the kind of bond: one to the solid; the earlier steps' gas: HF)", "what_changes": "the number of earlier steps on that atom", "about": "These values are gathered from the members' own records, and the series may have further members that aren't given here. A pair of members is compared in the methods that have both. The methods disagree on it if two put it in opposite orders, each by more than any stated margin, and it's otherwise too close to tell if one is within that margin. Signs are counted likewise. A percentage is null where the mean size is within the margin. Agreement between methods doesn't show that they're right.", "quantities": [{"quantity": "the adsorption energy, in eV", "methods_and_checks": [{"for": ["1, (*O)₂SiF₂, bond to *O (a back bond)"], "about": "Plane-wave PAW DFT on slabs in the DFT code, with no zero-point terms. A learned potential proposed the structures, r²SCAN+rVV10 converged them, and any other method is a single point on those. For five abstractions of H from silanes and germane by H or Br atoms in the gas, whose measured activation energies are 0.03 to 0.22 eV, r²SCAN+rVV10 and HSE06-D3(BJ) gave no barrier, and CCSD(T) on r²SCAN+rVV10's paths was 67% too low, so all missed our mark. The highest step of one atom's removal didn't predict the measured activation energies of eight whole etches of Si and SiO₂, and missed our mark. Three of those, all by halogens or their atoms, had a stage for which no path to a stable product was found, and the other five were off by 0.8 eV on average (about 80%). RPBE has no dispersion term, so can put a state that dispersion binds, as it does a large adsorbed molecule, far too high. The methods' agreement is therefore also counted without it. A value “on a cluster” is a hybrid's on the slab, corrected to the named method on a cluster that is cut from it, and so isn't independent of that hybrid's."}, {"for": ["2, (*O)SiF₃, bond to *O (a back bond)"], "about": "Plane-wave PAW DFT on slabs in the DFT code, with no zero-point terms. A learned potential proposed the structures, r²SCAN+rVV10 converged them, and any other method is a single point on those. For five abstractions of H from silanes and germane by H or Br atoms in the gas, whose measured activation energies are 0.03 to 0.22 eV, r²SCAN+rVV10 and HSE06-D3(BJ) gave no barrier, and CCSD(T) on r²SCAN+rVV10's paths was 67% too low, so all missed our mark. The highest step of one atom's removal didn't predict the measured activation energies of eight whole etches of Si and SiO₂, and missed our mark. Three of those, all by halogens or their atoms, had a stage for which no path to a stable product was found, and the other five were off by 0.8 eV on average (about 80%). RPBE has no dispersion term, so can put a state that dispersion binds, as it does a large adsorbed molecule, far too high. The methods' agreement is therefore also counted without it."}], "members": [{"member": "1, (*O)₂SiF₂, bond to *O (a back bond)", "note": "Its own record lists a doubt.", "r²SCAN+rVV10": -0.35, "CCSD(T) on a cluster": -0.3, "HSE06-D3(BJ)": -0.22, "rev-vdW-DF2": -0.23, "RPBE": 0.27, "ωB97M-V": -0.31}, {"member": "2, (*O)SiF₃, bond to *O (a back bond)", "note": "Its own record lists a doubt.", "r²SCAN+rVV10": -0.28, "HSE06-D3(BJ)": -0.18, "rev-vdW-DF2": -0.18, "RPBE": 0.23, "ωB97M-V": -0.25}], "agreement": {"margin": 0.03, "all methods but CCSD(T) on a cluster and RPBE": {"on_each_member's_sign": {"agree": 2, "disagree": 0}, "on_each_pair's_order": {"agree": 1, "disagree": 0}}, "all methods": {"on_each_member's_sign": {"agree": 0, "disagree": 2}, "on_each_pair's_order": {"agree": 0, "disagree": 1}}, "HSE06-D3(BJ) against r²SCAN+rVV10": {"on_each_member's_sign": {"agree": 2, "disagree": 0}, "on_each_pair's_order": {"agree": 1, "disagree": 0}, "mean_difference": 0.115, "mean_absolute_difference_as_percent_of_the_mean_size": 36.5, "mean_absolute_difference_in_changes_between_members_as_percent_of_their_mean_size": 42.9}, "rev-vdW-DF2 against r²SCAN+rVV10": {"on_each_member's_sign": {"agree": 2, "disagree": 0}, "on_each_pair's_order": {"agree": 1, "disagree": 0}, "mean_difference": 0.11, "mean_absolute_difference_as_percent_of_the_mean_size": 34.9, "mean_absolute_difference_in_changes_between_members_as_percent_of_their_mean_size": 28.6}, "ωB97M-V against r²SCAN+rVV10": {"on_each_member's_sign": {"agree": 2, "disagree": 0}, "on_each_pair's_order": {"agree": 1, "disagree": 0}, "mean_difference": 0.035, "mean_absolute_difference_as_percent_of_the_mean_size": 11.1, "mean_absolute_difference_in_changes_between_members_as_percent_of_their_mean_size": 14.3}, "RPBE against r²SCAN+rVV10": {"on_each_member's_sign": {"agree": 0, "disagree": 2}, "on_each_pair's_order": {"agree": 0, "disagree": 1}, "mean_difference": 0.565, "mean_absolute_difference_as_percent_of_the_mean_size": 179.4, "mean_absolute_difference_in_changes_between_members_as_percent_of_their_mean_size": 157.1}}}, {"quantity": "the reaction energy, in eV", "methods_and_checks": [{"for": ["1, (*O)₂SiF₂, bond to *O (a back bond)"], "about": "Plane-wave PAW DFT on slabs in the DFT code, with no zero-point terms. A learned potential proposed the structures, r²SCAN+rVV10 converged them, and any other method is a single point on those. For five abstractions of H from silanes and germane by H or Br atoms in the gas, whose measured activation energies are 0.03 to 0.22 eV, r²SCAN+rVV10 and HSE06-D3(BJ) gave no barrier, and CCSD(T) on r²SCAN+rVV10's paths was 67% too low, so all missed our mark. The highest step of one atom's removal didn't predict the measured activation energies of eight whole etches of Si and SiO₂, and missed our mark. Three of those, all by halogens or their atoms, had a stage for which no path to a stable product was found, and the other five were off by 0.8 eV on average (about 80%). RPBE has no dispersion term, so can put a state that dispersion binds, as it does a large adsorbed molecule, far too high. The methods' agreement is therefore also counted without it. A value “on a cluster” is a hybrid's on the slab, corrected to the named method on a cluster that is cut from it, and so isn't independent of that hybrid's."}, {"for": ["2, (*O)SiF₃, bond to *O (a back bond)"], "about": "Plane-wave PAW DFT on slabs in the DFT code, with no zero-point terms. A learned potential proposed the structures, r²SCAN+rVV10 converged them, and any other method is a single point on those. For five abstractions of H from silanes and germane by H or Br atoms in the gas, whose measured activation energies are 0.03 to 0.22 eV, r²SCAN+rVV10 and HSE06-D3(BJ) gave no barrier, and CCSD(T) on r²SCAN+rVV10's paths was 67% too low, so all missed our mark. The highest step of one atom's removal didn't predict the measured activation energies of eight whole etches of Si and SiO₂, and missed our mark. Three of those, all by halogens or their atoms, had a stage for which no path to a stable product was found, and the other five were off by 0.8 eV on average (about 80%). RPBE has no dispersion term, so can put a state that dispersion binds, as it does a large adsorbed molecule, far too high. The methods' agreement is therefore also counted without it."}], "members": [{"member": "1, (*O)₂SiF₂, bond to *O (a back bond)", "note": "Its own record lists a doubt.", "r²SCAN+rVV10": 0.97, "CCSD(T) on a cluster": 1.06, "HSE06-D3(BJ)": 1.13, "rev-vdW-DF2": 0.95, "RPBE": 1.62, "ωB97M-V": 0.98}, {"member": "2, (*O)SiF₃, bond to *O (a back bond)", "note": "Its own record lists a doubt.", "r²SCAN+rVV10": 1.38, "HSE06-D3(BJ)": 1.43, "rev-vdW-DF2": 1.17, "RPBE": 1.16, "ωB97M-V": 1.34}], "agreement": {"margin": 0.03, "all methods but CCSD(T) on a cluster and RPBE": {"on_each_member's_sign": {"agree": 2, "disagree": 0}, "on_each_pair's_order": {"agree": 1, "disagree": 0}}, "all methods": {"on_each_member's_sign": {"agree": 2, "disagree": 0}, "on_each_pair's_order": {"agree": 0, "disagree": 1}}, "HSE06-D3(BJ) against r²SCAN+rVV10": {"on_each_member's_sign": {"agree": 2, "disagree": 0}, "on_each_pair's_order": {"agree": 1, "disagree": 0}, "mean_difference": 0.105, "mean_absolute_difference_as_percent_of_the_mean_size": 8.9, "mean_absolute_difference_in_changes_between_members_as_percent_of_their_mean_size": 26.8}, "rev-vdW-DF2 against r²SCAN+rVV10": {"on_each_member's_sign": {"agree": 2, "disagree": 0}, "on_each_pair's_order": {"agree": 1, "disagree": 0}, "mean_difference": -0.115, "mean_absolute_difference_as_percent_of_the_mean_size": 9.8, "mean_absolute_difference_in_changes_between_members_as_percent_of_their_mean_size": 46.3}, "ωB97M-V against r²SCAN+rVV10": {"on_each_member's_sign": {"agree": 2, "disagree": 0}, "on_each_pair's_order": {"agree": 1, "disagree": 0}, "mean_difference": -0.015, "mean_absolute_difference_as_percent_of_the_mean_size": 2.1, "mean_absolute_difference_in_changes_between_members_as_percent_of_their_mean_size": 12.2}, "RPBE against r²SCAN+rVV10": {"on_each_member's_sign": {"agree": 2, "disagree": 0}, "on_each_pair's_order": {"agree": 0, "disagree": 1}, "mean_difference": 0.215, "mean_absolute_difference_as_percent_of_the_mean_size": 37.0, "mean_absolute_difference_in_changes_between_members_as_percent_of_their_mean_size": 212.2}}}]}